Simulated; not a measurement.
{"formula": "Ti6CCl12", "space_group": "P1", "property": "magnetic ground state among collinear orders", "method": {"name": "r²SCAN+U (U = 1.4 eV on Ti)", "program": "dft", "known_error": "On oxides and halides with a U in our tests, it told rightly whether a magnet has a net moment or is an antiferromagnet in 158 of 184, missed measured ordered moments by 0.3 μB on average, and gave an order to 10 of 11 that really have none. Its competing phases and elements may have used any of our builds. Put on one zero, their energies agreed within 0.13 meV per atom in nine of ten, but about one magnetic run in fifty ended in another state."}, "notes": ["The moments are spins alone, and a site's is that within a sphere whose radius is about 0.4 of its atom's shortest bond.", "A label such as Ti1 counts that element's sites, in the structure's order.", "In our tests on five chlorides and bromides, the gap in r²SCAN with a U was up to 1.5 eV too narrow.", "A U can give moments to a compound with one d electron that really has none, as it does the metal SrVO₃, and VO₂, whose ions really pair.", "With a U, an order of the d orbitals can distort a crystal far more than it really does."], "caution": "Some of these results are doubtful; see the notes after them.", "structure": {"cell": {"a": 7.845, "b": 7.861, "c": 7.866, "alpha": 107.14, "beta": 107.06, "gamma": 107.25}, "sites": [["Ti", "1a", 0, 0, 0], ["Ti", "1a", 0.0673, 0.6012, 0.2082], ["Ti", "1a", 0.14, 0.3405, 0.414], ["Ti", "1a", 0.3369, 0.4062, 0.1393], ["Ti", "1a", 0.7299, 0.1984, 0.0672], ["Ti", "1a", 0.9217, 0.2612, 0.7928], ["C", "1a", 0.0414, 0.2956, 0.1003], ["Cl", "1a", 0.1087, 0.9932, 0.3271], ["Cl", "1a", 0.1735, 0.6704, 0.5468], ["Cl", "1a", 0.2487, 0.3809, 0.7889], ["Cl", "1a", 0.3478, 0.0805, 0.0252], ["Cl", "1a", 0.4005, 0.7476, 0.2487], ["Cl", "1a", 0.4797, 0.4469, 0.4746], ["Cl", "1a", 0.5865, 0.1589, 0.735], ["Cl", "1a", 0.6637, 0.8583, 0.9595], ["Cl", "1a", 0.7222, 0.5221, 0.1793], ["Cl", "1a", 0.8088, 0.2251, 0.4105], ["Cl", "1a", 0.8878, 0.931, 0.6559], ["Cl", "1a", 0.9559, 0.6126, 0.8879]], "relaxed_in": "r²SCAN+U (U = 1.4 eV on Ti)", "starting_structure": "a guess, made by putting other elements into another crystal's structure, and relaxing or resizing it with learned potentials"}, "values": {"magnetic_order": "ferrimagnetic", "kind_of_order_is_decided_in_this_method": true, "net_moment_μB_per_formula_unit": 0.0, "site_moments_μB": {"Ti1": 0.76, "Ti2": 0.82, "Ti6": -0.87, "Ti3": 0.9, "Ti5": -0.85, "Ti4": -0.75}, "list_of_orders": [{"order": "spins opposed in none of the Ti2–Ti4 pairs at 3.01 Å, all of the Ti2–Ti3 pairs at 3.04 Å, all of the Ti1–Ti2 pairs at 3.97 Å, none of the Ti4–Ti5 pairs at 3.99 Å, all of the Ti3–Ti6 pairs at 4.04 Å, all of the Ti1–Ti6 pairs at 5.24 Å, all of the Ti1–Ti5 pairs at 5.30 Å and all of the Ti2–Ti4 pairs at 5.32 Å", "energy_meV_per_magnetic_atom": -0.2}, {"order": "spins opposed in none of the Ti2–Ti4 pairs at 3.01 Å, all of the Ti2–Ti3 pairs at 3.04 Å, all of the Ti1–Ti2 pairs at 3.97 Å, none of the Ti4–Ti5 pairs at 3.99 Å, none of the Ti3–Ti6 pairs at 4.04 Å, all of the Ti1–Ti6 pairs at 5.24 Å, all of the Ti1–Ti5 pairs at 5.30 Å and all of the Ti2–Ti4 pairs at 5.32 Å", "energy_meV_per_magnetic_atom": -0.2}, {"order": "spins opposed in none of the Ti2–Ti4 pairs at 3.01 Å, all of the Ti2–Ti3 pairs at 3.04 Å, all of the Ti1–Ti2 pairs at 3.97 Å, all of the Ti4–Ti5 pairs at 3.99 Å, all of the Ti3–Ti6 pairs at 4.04 Å, all of the Ti1–Ti6 pairs at 5.24 Å, none of the Ti1–Ti5 pairs at 5.30 Å and none of the Ti2–Ti4 pairs at 5.32 Å", "energy_meV_per_magnetic_atom": 0}, {"order": "the ground state's order (spins opposed in all of the Ti2–Ti4 pairs at 3.01 Å, none of the Ti2–Ti3 pairs at 3.04 Å, none of the Ti1–Ti2 pairs at 3.97 Å, none of the Ti4–Ti5 pairs at 3.99 Å, all of the Ti3–Ti6 pairs at 4.04 Å, all of the Ti1–Ti6 pairs at 5.24 Å, all of the Ti1–Ti5 pairs at 5.30 Å and all of the Ti2–Ti4 pairs at 5.32 Å)", "energy_meV_per_magnetic_atom": 24}]}, "ground_state": {"method": "r²SCAN+U", "program": "dft", "energy_above_hull_meV_per_atom": 96}, "notes_on_the_results": {"notes": ["By their coarse meshes of k-points, the list's energies can be several meV off.", "The crystal's relaxation began in space group R-3 with 19 atoms in the primitive cell, and didn't keep that symmetry.", "Spins are opposed in all of the Ti2–Ti4 pairs at 3.04 Å and in none of the Ti2–Ti3 pairs at 3.04 Å. The pairs that Cl bridges at over 140° are Ti–Cl–Ti at 5.28 Å (175 to 177°), 3/4 opposed; Ti–Cl–Ti at 5.34 Å (179°), all opposed; and Ti–Cl–Ti at 5.35 Å (177°), all parallel.", "This is the lowest state found from 52 collinear starts. The list's distances and energies, per Ti, are from rougher runs with fewer k-points, on the structure relaxed from parallel spins. With the two compared states relaxed and with the full k-points, this state lies 4.4 meV per Ti below the state that parallel spins led to. The order that is lowest in the list ends 4.2 meV per Ti above this one. Some spins of a parallel start turned over by themselves, so there is no relaxed parallel state to compare with. The list leaves out further states, from +0.1 up.", "By our own fit to the orders' energies, the couplings compete. So a non-collinear order, which this search leaves out, may be lower.", "This order ends lower than in the list, after a relaxation that shifts atoms by up to 0.11 Å.", "The electrons with a U may settle in several states, and this is the lowest that a search found in this cell. The orbitals with a U have less symmetry than the starting structure, and the atoms were free to follow. A run that starts from free atoms' orbitals, with high parallel spins, ends instead in a metal with moments of 0.2 μB. That lies 22 meV per atom above the lowest state that a search of the orbitals finds, with both on a starting guess that a learned potential had relaxed and DFT hadn't."]}}